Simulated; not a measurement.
{"title": "Dissociative adsorption, on bare anatase TiO₂(101): AlMe₂(OiPr) monomer dissociates at its bond to Me", "sort": "dissociative adsorption", "process": "Steps of this sort occur in chemical vapour and atomic layer deposition. These molecules and this surface are one of many combinations that were calculated for comparison, and need not be a working process.", "equation": "AlMe₂(OiPr) → AlMe(OiPr)* + Me*", "notation": "A star marks what is bound to the surface. Me is methyl and OiPr is isopropoxo. AlMe₂(OiPr) arrives as a monomer. Such compounds can form dimers or chains, and the energies leave out what it takes to part those.", "surface": "bare anatase TiO₂(101)", "molecules": ["AlMe₂(OiPr), isopropoxodimethylaluminium (DMAI)"], "series": [{"series": "on several surfaces: AlMe₂(OiPr) monomer dissociates at its bond to Me", "what_changes": "the surface", "here": "bare anatase TiO₂(101)"}, {"series": "on bare anatase TiO₂(101): a precursor of Al dissociates at its bond to Me", "what_changes": "the rest of the precursor", "here": "AlMe₂(OiPr) monomer"}], "method": {"slab": "The slab was cut from the bulk crystal, with 4 corrugated layers, of which the lowest is held. Its back is bare and relaxed. The cell has r²SCAN+rVV10's own lattice constants. For this record DFT relaxed all but the 36 held atoms of the slab's 144 (Ti₄₈O₉₆), in a periodic cell of 11.33 by 10.25 Å at 90° (1.16 nm²) that is 30 Å high. Any DFT that went into making the slab beforehand, as for its lattice constants, was done in our DFT code, another plane-wave PAW code.", "dft": "Plane-wave PAW DFT in VASP 6.6.1, with a cutoff of 500 eV, the Γ point alone, Gaussian smearing of 0.01 eV and a dipole correction. Each gas is one molecule in a box, at the same cutoff. The PAW datasets are VASP's Al, C_GW_new, H_GW, O_GW_new and Ti_sv_GW, whose projectors are applied in real space on slabs. Structures were converged on r²SCAN+rVV10's own forces, to 0.03 eV/Å unless a doubt says otherwise, by our optimiser, in which a learned potential only chooses the next point. Each energy is then a single point from a fresh start, with its total moment held at a whole number. Where a closed shell on a slab had orbitals that polarise easily, or a narrow gap, a start with opposed moments was tried too, and a triplet if that won, if the gap was narrow or, in r²SCAN+rVV10, if one atom had filled and empty levels close together. A molecule with a small gap was tried at other total moments. Other methods began from r²SCAN+rVV10's moments, and on a slab kept an open shell's total. The lowest state is given, and that search can miss a lower one. The values in HSE06-D3(BJ), rev-vdW-DF2 and RPBE are such single points on r²SCAN+rVV10's structures, and not those methods' own minima or saddles. RPBE has no dispersion term, so can put a state that dispersion binds, as it does a large adsorbed molecule, far too high. Short launches in RPBE start each run, seed its spins, and print the charges of r²SCAN+rVV10's orbitals, which they then hold still. Their energies and forces, of which VASP can warn, aren't used.", "search": "Paths were searched with the potential PET-MAD (PET-MAD-S 1.6, learned from r²SCAN without spin), with D3(BJ) added. From 10 choices of reacting atoms it relaxed 224 poses with the bonds half made, tried to climb from 36 of them to saddles, and drove the bonds from 20 other starts, and found 25 paths, repeats included. The choices were of these sorts: with the molecule's Al brought to an O atom bonded to two Ti, and its C to a Ti atom bonded to five O, across the bond between those; with the molecule's Al brought to an O atom bonded to two Ti, and its C to a Ti atom bonded to five O; with the molecule's Al brought to an O atom bonded to three Ti, and its C to a Ti atom bonded to five O, across the bond between those; with the molecule's Al brought to an O atom bonded to three Ti, and its C to a Ti atom bonded to five O. A second learned potential made 192 further searches for saddles and relaxed 200 poses of the adsorbed gas. The path that is given began as the second potential's proposal. 3 of the lowest paths were then tried in DFT. Each saddle has a negative curvature in DFT, and was followed down on both sides. A lower path, or another reaction altogether, may exist. Any barrier between the gas and the path's start wasn't searched for in DFT.", "zero_point_terms": "They are harmonic, from the vibrations of 19 atoms at and around the reacting bonds, with all the others held. Each is for r²SCAN+rVV10's own states, and needn't suit a method whose value is between others. None is given for a value whose free molecule isn't wholly among those atoms. DFT's are from central differences of 0.03 Å, which soften the turning of an X–H, so that a free H₂'s or HF's reads up to about 200i cm⁻¹. "}, "known_errors": ["This sort of step missed our check against measurements. Against 2 measured activation energies of water's and methanol's sticking on Si(001), with zero-point terms added, r²SCAN+rVV10 was off by 0.45 eV on average (123% of their mean size), and too low in each. On the same structures the error was 0.27 eV (74%) in HSE06-D3(BJ), 0.33 eV (92%) in rev-vdW-DF2, 0.15 eV (40%) in RPBE. An apparent activation energy of sticking is only a rough measure of the saddle's energy from the gas. No precursor was checked. These checks, and any counts of repeated searches, are from calculations in our DFT code, another code. On our DFT code's structures for 81 cases, VASP's barriers and energies differed from that code's by a mean 0.016 eV in r²SCAN+rVV10 (1.4% of their mean size), by 0.009 eV or less in HSE06-D3(BJ) and RPBE (under 1%), and by 0.031 eV in rev-vdW-DF2 (3%). In the 38 quickest of 64 cases that were repeated whole, r²SCAN+rVV10's values differed by a median 0.013 eV (1%). But three of those searches ended with another path or site, and had values up to fourfold, or 1.5 eV, apart.", "In 97 random steps of this kind, searched with one potential, a second search with twice the tries found a path more than 0.1 eV lower, or one with no barrier, in 16, where barriers averaged 0.9 eV. Three slower ones hadn't ended, and neither search can find a mechanism that wasn't among its routes.", "In our DFT code, a finer k-mesh moved barriers and reaction energies by under 0.01 eV on average (under 1%), and by 0.17 eV at most.", "Energies are electronic ones, extrapolated to no smearing, with no zero-point, thermal or entropy terms and no spin–orbit coupling. They hold for this slab and coverage, and the slab's size wasn't varied for this case."], "doubts": ["Some of these results are doubtful; see the notes after them."], "reacting_bonds": {"site_and_mechanism": "with the molecule's Al brought to an O atom bonded to two Ti, and its C to a Ti atom bonded to five O", "bonds_to_form": ["Al145–O139", "C146–Ti135"], "bonds_to_break": ["Al145–C146"]}, "outcome": "One saddle was found on the path.", "values": [{"quantity": "barrier", "definition": "The energy of the saddle less that of the path's start.", "eV": {"r²SCAN+rVV10": 0.81, "HSE06-D3(BJ)": 0.79, "rev-vdW-DF2": 0.81, "RPBE": 0.84}, "agreement": "The slab's 3 methods with dispersion span 0.02 eV, or 2% of r²SCAN+rVV10's value.", "zero_point_term_to_add_eV": {"r²SCAN+rVV10": -0.04}}, {"quantity": "saddle's energy from the gas", "definition": "The energy of the saddle less that of the reactants apart. It's negative where the saddle lies below the gas's level.", "eV": {"r²SCAN+rVV10": -1.9, "HSE06-D3(BJ)": -1.94, "rev-vdW-DF2": -1.53, "RPBE": 0.09}, "agreement": "The slab's 3 methods with dispersion agree on the sign, and span 0.41 eV, or 22% of r²SCAN+rVV10's value. RPBE, without dispersion, has the opposite sign to r²SCAN+rVV10."}, {"quantity": "reverse barrier", "definition": "The energy of the saddle less that of the path's end.", "eV": {"r²SCAN+rVV10": 1.04, "HSE06-D3(BJ)": 1.04, "rev-vdW-DF2": 0.94, "RPBE": 0.85}, "agreement": "The slab's 3 methods with dispersion span 0.10 eV, or 10% of r²SCAN+rVV10's value.", "zero_point_term_to_add_eV": {"r²SCAN+rVV10": -0.01}}, {"quantity": "adsorption energy", "definition": "The energy of the path's start less that of the reactants apart. It's negative where the gas binds, before it reacts. Only places near the reacting sites were searched.", "eV": {"r²SCAN+rVV10": -2.7, "HSE06-D3(BJ)": -2.72, "rev-vdW-DF2": -2.34, "RPBE": -0.75}, "agreement": "The slab's 3 methods with dispersion agree on the sign, and span 0.38 eV, or 14% of r²SCAN+rVV10's value. RPBE, without dispersion, has the same sign as r²SCAN+rVV10."}, {"quantity": "reaction energy", "definition": "The energy of the path's end less that of the reactants apart. It's negative where the step releases energy. The product is the minimum in which this path ends, and may not be the lowest.", "eV": {"r²SCAN+rVV10": -2.93, "HSE06-D3(BJ)": -2.97, "rev-vdW-DF2": -2.47, "RPBE": -0.76}, "agreement": "The slab's 3 methods with dispersion agree on the sign, and span 0.50 eV, or 17% of r²SCAN+rVV10's value. RPBE, without dispersion, has the same sign as r²SCAN+rVV10."}, {"quantity": "reaction energy to the lowest product found", "definition": "The same equation's energy, to the lowest product of a separate search over sites and conformers, which a learned potential proposed and DFT relaxed. No path to that product was calculated. This case's series take this value. Its route or site, before it relaxed: with the molecule's Al brought to an O atom bonded to two Ti, and its C to a Ti atom bonded to five O, across the bond between those. In it Ti133 is bonded to O128, O123, O127, O139, O109 and C150; O139 is bonded to Al145, Ti115 and Ti133; Al145 is bonded to O139, O157, O140 and C146; C150 is bonded to H153, H152, H151 and Ti133. It's the lower of the two in r²SCAN+rVV10, but in RPBE the product of the plain reaction energy lies lower.", "eV": {"r²SCAN+rVV10": -3.09, "HSE06-D3(BJ)": -3.19, "rev-vdW-DF2": -2.59, "RPBE": -0.72}, "agreement": "The slab's 3 methods with dispersion agree on the sign, and span 0.60 eV, or 19% of r²SCAN+rVV10's value. RPBE, without dispersion, has the same sign as r²SCAN+rVV10."}], "rate_constants": {"about": "log₁₀ of rates in s⁻¹ over one saddle at one site, by harmonic transition-state theory. Each takes its method's energies, and r²SCAN+rVV10's quantum vibrations of the atoms that the zero-point terms cover, with those under 50 cm⁻¹ raised to that. The spread is that of the methods with dispersion. It isn't the whole error, since tunnelling, other paths, anharmonic motion and the other atoms' entropy are left out. None is given where a barrier is too low for the theory, or from a molecule that the method binds by under 3kT. They haven't been checked against measurements, and aren't rates of growth or etching.", "tables": [{"of": "From the path's start over the saddle. The molecule can desorb instead, so this doesn't rank gases by how readily they react.", "rates": [{"celsius": 100, "log10_per_second": {"r²SCAN+rVV10": 2.8, "HSE06-D3(BJ)": 3.1, "rev-vdW-DF2": 2.8, "RPBE": 2.4}, "spread_in_decades": 0.3}, {"celsius": 200, "log10_per_second": {"r²SCAN+rVV10": 5.1, "HSE06-D3(BJ)": 5.3, "rev-vdW-DF2": 5.1, "RPBE": 4.8}, "spread_in_decades": 0.2}, {"celsius": 300, "log10_per_second": {"r²SCAN+rVV10": 6.6, "HSE06-D3(BJ)": 6.7, "rev-vdW-DF2": 6.6, "RPBE": 6.3}, "spread_in_decades": 0.1}, {"celsius": 400, "log10_per_second": {"r²SCAN+rVV10": 7.6, "HSE06-D3(BJ)": 7.8, "rev-vdW-DF2": 7.6, "RPBE": 7.4}, "spread_in_decades": 0.2}]}, {"of": "Backwards from the path's end over the saddle.", "rates": [{"celsius": 100, "log10_per_second": {"r²SCAN+rVV10": -1.3, "HSE06-D3(BJ)": -1.4, "rev-vdW-DF2": 0.0, "RPBE": 1.2}, "spread_in_decades": 1.4}, {"celsius": 200, "log10_per_second": {"r²SCAN+rVV10": 1.6, "HSE06-D3(BJ)": 1.6, "rev-vdW-DF2": 2.7, "RPBE": 3.6}, "spread_in_decades": 1.1}, {"celsius": 300, "log10_per_second": {"r²SCAN+rVV10": 3.6, "HSE06-D3(BJ)": 3.5, "rev-vdW-DF2": 4.4, "RPBE": 5.2}, "spread_in_decades": 0.9}, {"celsius": 400, "log10_per_second": {"r²SCAN+rVV10": 4.9, "HSE06-D3(BJ)": 4.9, "rev-vdW-DF2": 5.6, "RPBE": 6.3}, "spread_in_decades": 0.7}]}]}, "notes": ["DFT's first path had no barrier, and ended on the surface, before anything left, at -2.27 eV from the reactants apart in r²SCAN+rVV10. It then tried the proposed paths whose products the potential put lower. This record gives the second path. The first's last energy is -2.27 eV.", "HSE06-D3(BJ)'s exact exchange is on VASP's coarser grid (PRECFOCK = Fast). "], "states": {"about": "All of these are r²SCAN+rVV10's, unless a key names another method. An atom's number is its place in the cell, and a bonded neighbour is any atom within about 1.3 times the sum of the covalent radii, which at a saddle can be a mere contact. Energies count from the surface before the step, with any arriving gas far away. An imaginary wavenumber is from DFT's curvature along a direction that the optimiser's model gave, so its size is roughly a lower limit. A slab's gap and edges are those of the whole thin slab at its k-points, surface states and underside included, so they aren't the material's own. Where a molecule has no bound empty level, its LUMO is a state of its box. The dipole is the whole cell's, and is positive where its positive end is on top. Bader's charges are from VASP's smooth valence density, in basins that critic2 found, and in tests lay up to 0.23 e from those of our DFT code (about 6% of Si's, and 10% of H's). ", "in_order": [{"state": "the surface before the step", "is": "a minimum", "bonded_neighbours_Å": {"Ti135": "O111 1.77, O141 1.82, O129 1.97, O131 1.97, O122 2.03", "O139": "Ti133 1.82, Ti115 1.83"}, "bader_charges_e": {"Ti135": 2.27, "O139": -1.03}, "gap_eV": {"r²SCAN+rVV10": 2.89, "HSE06-D3(BJ)": 4.04}, "band_edges_from_the_vacuum_eV": {"r²SCAN+rVV10": {"highest_filled": -7.85, "lowest_empty": -4.97}, "HSE06-D3(BJ)": {"highest_filled": -8.58, "lowest_empty": -4.54}}, "dipole_e_Å": 0.0}, {"state": "the arriving gas", "is": "a molecule of AlC₅H₁₃O", "lengths_Å": {"Al145–C146": 1.94}, "bonded_neighbours_Å": {"Al145": "O157 1.70, C146 1.94, C150 1.95", "C146": "H148 1.09, H149 1.10, H147 1.10, Al145 1.94"}, "bader_charges_e": {"Al145": 2.29, "C146": -0.65}, "homo_lumo_gap_eV": {"r²SCAN+rVV10": 5.95, "HSE06-D3(BJ)": 6.39}}, {"state": "the path's start", "is": "a minimum", "energy_eV": -2.7, "lengths_Å": {"Al145–O139": 1.85, "C146–Ti135": 3.0, "Al145–C146": 1.98}, "bonded_neighbours_Å": {"Ti135": "O111 1.79, O141 1.83, O131 1.95, O129 1.95, O122 2.06", "O139": "Al145 1.85, Ti133 1.92, Ti115 1.97", "Al145": "O139 1.85, O157 1.88, C150 1.96, C146 1.98", "C146": "H148 1.10, H149 1.10, H147 1.10, Al145 1.98"}, "bader_charges_e": {"Ti135": 2.28, "O139": -1.32, "Al145": 2.37, "C146": -0.68, "sum over the atoms from the gas": 0.18}, "gap_eV": {"r²SCAN+rVV10": 1.62, "HSE06-D3(BJ)": 2.6}, "dipole_e_Å": 0.2, "other_bonds_since_the_reactants": "Ti138–O157 formed"}, {"state": "the saddle", "is": "a saddle", "energy_eV": -1.9, "lengths_Å": {"Al145–O139": 1.74, "C146–Ti135": 2.13, "Al145–C146": 3.01}, "angles_deg": {"C146–Al145–O139": 84, "Al145–C146–Ti135": 109}, "bonded_neighbours_Å": {"Ti135": "O141 1.83, O131 1.94, O129 1.99, O122 2.10, O111 2.15, C146 2.13", "O139": "Al145 1.74, Ti133 1.99, Ti115 2.05", "Al145": "O139 1.74, O157 1.76, C150 1.93", "C146": "H148 1.10, H147 1.10, H149 1.10, Ti135 2.13"}, "bader_charges_e": {"Ti135": 2.25, "O139": -1.42, "Al145": 2.38, "C146": -0.37, "sum over the atoms from the gas": 0.44}, "gap_eV": {"r²SCAN+rVV10": 1.97, "HSE06-D3(BJ)": 2.99}, "dipole_e_Å": 0.58, "other_bonds_since_the_reactants": "Ti138–O157 formed, and O111–Ti135 lengthened by over a fifth"}, {"state": "the path's end", "is": "a minimum", "energy_eV": -2.93, "lengths_Å": {"Al145–O139": 1.82, "C146–Ti135": 2.08, "Al145–C146": 4.32}, "bonded_neighbours_Å": {"Ti135": "O141 1.84, O131 1.96, O129 1.97, O122 2.10, O111 2.24, C146 2.08", "O139": "Al145 1.82, Ti133 1.95, Ti115 2.00", "Al145": "O139 1.82, O157 1.83, O142 1.84, C150 1.95", "C146": "H147 1.09, H149 1.09, H148 1.10, Ti135 2.08"}, "bader_charges_e": {"Ti135": 2.23, "O139": -1.35, "Al145": 2.43, "C146": -0.36, "sum over the atoms from the gas": 0.56}, "gap_eV": {"r²SCAN+rVV10": 1.76, "HSE06-D3(BJ)": 2.81}, "dipole_e_Å": 0.28, "other_bonds_since_the_reactants": "Ti138–O157 and O142–Al145 formed, and O111–Ti135 parted"}]}, "structures": {"about": "Positions in Å of the reacting groups and the atoms that hold them, with the vacuum along +z. The slab is periodic in its plane, so two bonded atoms may be printed a cell apart. The minima and saddles are r²SCAN+rVV10's.", "the path's start": "O111 3.82 7.14 16.48; Ti115 1.88 3.95 17.18; O122 3.78 4.24 17.32; O129 1.91 5.69 18.01; O131 5.67 5.67 18.18; Ti133 1.86 1.10 17.92; Ti135 3.80 6.19 18.00; Ti138 -0.01 6.11 18.22; O139 1.77 2.81 18.79; O141 3.74 7.81 18.84; O142 -1.86 2.70 18.77; Al145 1.53 3.81 20.33; C146 3.21 4.82 20.60; H147 3.08 5.90 20.45; H148 3.62 4.73 21.62; H149 4.02 4.43 19.96; C150 0.99 2.43 21.63; H151 1.79 1.68 21.66; H152 0.08 1.92 21.32; H153 0.84 2.78 22.65; C154 0.26 6.19 22.13; C155 -0.63 5.65 21.03; C156 -1.65 4.64 21.51; O157 0.21 5.09 19.96; H158 0.97 6.92 21.73; H159 0.82 5.38 22.61; H160 -0.35 6.67 22.90; H161 -1.16 6.50 20.57; H162 -2.21 4.22 20.66; H163 -1.18 3.82 22.05; H164 -2.36 5.14 22.18", "the saddle": "O111 3.78 7.18 16.51; Ti115 1.92 3.96 17.14; O122 3.78 4.22 17.35; O129 1.88 5.67 18.01; O131 5.69 5.64 18.21; Ti133 1.90 1.03 17.88; Ti135 3.81 6.07 18.35; Ti138 0.00 6.14 18.08; O139 1.71 2.78 18.81; O141 3.77 7.81 18.90; O142 -1.76 2.68 18.79; Al145 0.96 3.56 20.17; C146 3.51 5.16 20.26; H147 2.56 5.53 20.66; H148 4.30 5.42 20.97; H149 3.52 4.07 20.13; C150 1.00 2.57 21.82; H151 1.91 1.98 21.89; H152 0.15 1.87 21.87; H153 0.94 3.20 22.71; C154 0.11 6.35 22.04; C155 -0.76 5.70 20.99; C156 -1.77 4.71 21.53; O157 0.09 5.07 19.97; H158 0.80 7.06 21.58; H159 0.70 5.60 22.59; H160 -0.51 6.88 22.76; H161 -1.30 6.49 20.45; H162 -2.31 4.22 20.72; H163 -1.30 3.94 22.15; H164 -2.49 5.25 22.16", "the path's end": "O111 3.80 7.20 16.50; Ti115 1.91 3.94 17.20; O122 3.77 4.19 17.42; O129 1.89 5.68 18.07; O131 5.69 5.64 18.17; Ti133 1.91 1.04 17.88; Ti135 3.79 6.04 18.42; Ti138 0.01 6.13 18.15; O139 1.52 2.74 18.76; O141 3.76 7.82 18.91; O142 -1.52 2.70 18.78; Al145 0.01 3.11 19.71; C146 3.72 5.24 20.34; H147 2.75 5.48 20.79; H148 4.52 5.71 20.92; H149 3.86 4.16 20.31; C150 0.13 2.05 21.33; H151 0.61 1.08 21.11; H152 -0.83 1.81 21.80; H153 0.76 2.53 22.10; C154 0.03 5.89 22.09; C155 -0.89 5.58 20.93; C156 -2.09 4.75 21.33; O157 -0.11 4.93 19.87; H158 0.85 6.53 21.76; H159 0.45 4.97 22.51; H160 -0.52 6.41 22.88; H161 -1.24 6.52 20.50; H162 -2.69 4.47 20.46; H163 -1.80 3.84 21.85; H164 -2.73 5.34 22.00"}, "notes_on_the_results": {"doubts": ["Another proposed path, which might be lower, came to nothing in DFT. A self-consistent calculation didn't converge."]}, "run_times": ["search for the step's paths with the learned potential PET-MAD and D3(BJ) (164 atoms): 8,729 s on 16 vCPUs (Intel Xeon).", "first guesses at the step's saddles with the learned potential PET-MAD and D3(BJ) (164 atoms): 910 s on 16 vCPUs (AMD EPYC).", "searches for saddles and their ends with a learned potential, and not DFT, 3 runs (164 atoms): 57 to 387 s each on one shared H100.", "turning groups about their bonds, with no energies: 3 s on 4 vCPUs (Intel Xeon).", "relaxations with a learned potential, and not DFT, 2 runs (164 atoms): 67 to 75 s each on one shared H100.", "checks of the proposed structures with the learned potential PET-MAD and D3(BJ), 2 runs (164 atoms): 62 to 887 s each on 8 vCPUs (AMD EPYC).", "r²SCAN+rVV10 relaxation in VASP, with the learned potential PET-MAD choosing the steps, 18 runs (144 to 164 atoms): 638 to 2,516 s each on 32 vCPUs (AMD EPYC, Intel Xeon).", "r²SCAN+rVV10 single point in VASP, after a rough start in RPBE, 23 runs (144 to 164 atoms): 446 to 1,711 s each on 32 vCPUs (AMD EPYC, Intel Xeon).", "r²SCAN+rVV10 relaxation of a molecule in VASP, with the learned potential PET-MAD choosing the steps (20 atoms): 2,907 s on 8 vCPUs (AMD EPYC).", "r²SCAN+rVV10 single point of a molecule in VASP, after a rough start in RPBE (20 atoms): 180 s on 8 vCPUs (AMD EPYC).", "r²SCAN+rVV10 search for saddles and their ends in VASP, with the learned potential PET-MAD choosing the steps, 2 runs (164 atoms): 12,989 to 25,700 s each on 32 vCPUs (AMD EPYC).", "search for the lowest product with the learned potential PET-MAD and D3(BJ) (164 atoms): 1,261 s on 16 vCPUs (AMD EPYC).", "rev-vdW-DF2 single point in VASP, after a rough start in RPBE, 9 runs (144 to 164 atoms): 387 to 743 s each on 16 vCPUs (AMD EPYC, Intel Xeon).", "RPBE single point in VASP, after a rough start in RPBE, 9 runs (144 to 164 atoms): 396 to 738 s each on 16 vCPUs (AMD EPYC, Intel Xeon).", "HSE06-D3(BJ) single point in VASP, after a rough start in RPBE, 9 runs (144 to 164 atoms): 2,684 to 4,259 s each on 32 vCPUs (AMD EPYC, Intel Xeon).", "rev-vdW-DF2 single point of a molecule in VASP, after a rough start in RPBE (20 atoms): 233 s on 8 vCPUs (Intel Xeon).", "RPBE single point of a molecule in VASP, after a rough start in RPBE (20 atoms): 55 s on 8 vCPUs (Intel Xeon).", "HSE06-D3(BJ) single point of a molecule in VASP, after a rough start in RPBE (20 atoms): 199 s on 8 vCPUs (Intel Xeon).", "r²SCAN+rVV10 force constants by finite differences in VASP, 7 runs (144 to 164 atoms): 9,823 to 25,155 s each on 32 vCPUs (AMD EPYC, Intel Xeon).", "r²SCAN+rVV10 force constants by finite differences in VASP (20 atoms): 3,927 s on 8 vCPUs (AMD EPYC)."]}